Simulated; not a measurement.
{"formula": "C12H24N2O6S2V", "space_group": "P1", "property": "relaxed structure and formation energy", "method": {"name": "r²SCAN+rVV10", "program": "dft", "known_error": "On molecular and organic crystals with hydrogen in our tests, none with a Hubbard U, it put 14 formation energies 0.1 eV per atom below their measured enthalpies, and made volumes 5% too small, on average. Its competing phases and elements may have used any of our builds. Put on one zero, their energies agreed within 0.13 meV per atom in nine of ten, but about one magnetic run in fifty ended in another state."}, "notes": ["The hull is built from a list of measured and predicted phases of these elements, in the same method. Most of those were relaxed by a learned potential and then loosely by DFT, which in a few left the potential's cell as it was.", "In our tests the cohesive energies of 22 transition metals missed by 0.4 eV per atom on average, and a compound carries its elements' errors in proportion.", "The formation energy leaves out zero-point energy, which matters with so much hydrogen, and in our tests those of compounds rich in N–H bonds lay 0.06 to 0.19 eV per atom below their measured enthalpies.", "The cohesive energy is relative to free atoms, and not to free molecules.", "An organic compound can lie far above the hull and still keep, since its bonds change only over high barriers.", "The groups are judged by their atoms' distances, and leave out bonds to metals.", "A label such as N1 counts that element's sites, in the structure's order.", "Our list of phases has no other structure of this formula, so none was compared.", "Without a U, the gap in r²SCAN+rVV10 of a compound with moments on an open d shell can be several times too narrow.", "r²SCAN+rVV10 can choose the wrong magnetic order, or give one to a crystal that really has none."], "caution": "Some of these results are doubtful; see the notes after them.", "values": {"formation_energy_eV_per_atom": -0.475, "energy_above_hull_meV_per_atom": 116, "cohesive_energy_eV_per_atom": 4.44, "band_gap_eV": 2.36, "gap_is_direct": true, "least_direct_gap_eV": 2.36, "density_g_per_cm3": 1.64, "volume_Å3_per_atom": 8.78, "magnetic_order": "ferromagnetic", "kind_of_order_is_decided_in_this_method": false, "net_moment_μB_per_formula_unit": 1.0, "covalent_groups_of_non_metals_per_formula_unit": {"C12H22N2O4S2": 1, "H2O": 1}, "dimensions_of_bonding": 0, "is_polar": true, "nearest_neighbours_Å": {"H–O": 0.99, "N–H": 1.02, "H–C": 1.09, "C–O": 1.24, "V–O": 1.6, "C–S": 1.8}, "neighbours": {"N1 and N2": "1 H at 1.02 to 1.03 Å, 2 C at 1.47 to 1.48 Å (C–N–C 113°) and 1 V at 2.14 to 2.37 Å", "H1, H2, H4, H5, H6, H7, H8, H9, H10, H11, H12, H14, H15, H17, H18, H19, H20, H21, H23 and H24": "1 C at 1.09 to 1.10 Å", "H3": "1 N at 1.03 Å, facing 1 S at 2.39 Å (N–H···S 165°)", "H13 and H16": "1 O at 0.99 to 1.01 Å, facing 1 O at 1.55 to 1.66 Å (O–H···O 162 to 172°)", "H22": "1 N at 1.02 Å, facing 1 S at 2.70 Å (N–H···S 135°)", "V": "4 O (1 at 1.60 and 3 at 1.98 to 2.03 Å) and 2 N at 2.14 and 2.37 Å [VO₄N₂ octahedron, uneven bonds, angles 74 to 106°]", "C1 and C12": "2 H at 1.09 to 1.10 Å (106 to 108° apart), 1 C at 1.52 Å and 1 S at 1.81 Å (C–C–S 112 to 115°)", "C2 and C10": "2 H at 1.09 to 1.10 Å (106 to 108° apart) and 2 C at 1.52 to 1.53 Å (C–C–C 113 to 114°)", "C3 and C11": "1 H at 1.09 to 1.10 Å, 1 N at 1.47 to 1.48 Å and 2 C at 1.52 to 1.53 Å", "C4 and C6": "2 H at 1.09 Å (107 to 109° apart), 1 N at 1.48 Å and 1 C at 1.51 Å (N–C–C 109°)", "C5 and C9": "2 O at 1.24 to 1.29 Å (123° apart) and 1 C at 1.52 Å", "C7 and C8": "3 H at 1.09 Å and 1 S at 1.80 Å", "O1 and O5": "1 C at 1.28 to 1.29 Å and 1 V at 1.98 to 1.99 Å (C–O–V 119 to 126°)", "O2 and O4": "1 C at 1.24 Å", "O3": "2 H at 0.99 and 1.01 Å (104° apart) and 1 V at 2.03 Å", "O6": "1 V at 1.60 Å", "S1 and S2": "2 C at 1.80 to 1.81 Å (101 to 102° apart)"}, "lowest_mixture_of_other_formulas": [{"formula": "H2O", "space_group": "R-3", "share_of_atoms": 0.255, "formation_energy_eV_per_atom": -1.067, "structure_is_from": "the Materials Project"}, {"formula": "C", "share_of_atoms": 0.214}, {"formula": "CH4", "space_group": "I-43m", "share_of_atoms": 0.204, "formation_energy_eV_per_atom": -0.258, "structure_is_from": "the Materials Project"}, {"formula": "(NH4)2S", "space_group": "Fm-3m", "share_of_atoms": 0.175, "formation_energy_eV_per_atom": -0.377, "structure_is_from": "OQMD"}, {"formula": "(NH4)2S5", "space_group": "P2_1/c", "share_of_atoms": 0.08, "formation_energy_eV_per_atom": -0.3, "structure_is_from": "the Materials Project"}, {"formula": "V3O5(OH)", "space_group": "P2_1/c", "share_of_atoms": 0.071, "formation_energy_eV_per_atom": -2.485, "structure_is_by_analogy": true}], "energy_above_that_mixture_meV_per_atom": 116}, "structure": {"cell": {"a": 6.563, "b": 7.524, "c": 8.861, "alpha": 77.9, "beta": 77.37, "gamma": 79.05}, "sites": [["N", "1a", 0.0049, -0.0081, -0.0032], ["N", "1a", -0.0009, 0.1191, 0.2735], ["H", "1a", 0.0563, 0.8269, 0.7195], ["H", "1a", 0.0304, 0.8334, 0.2965], ["H", "1a", 0.055, 0.0267, 0.8777], ["H", "1a", 0.1295, 0.482, 0.388], ["H", "1a", 0.2657, 0.9098, 0.3013], ["H", "1a", 0.2828, 0.8123, 0.0467], ["H", "1a", 0.2953, 0.0516, 0.0157], ["H", "1a", 0.2852, 0.1935, 0.2945], ["H", "1a", 0.2805, 0.4013, 0.7156], ["H", "1a", 0.4337, 0.3913, 0.5217], ["H", "1a", 0.5185, 0.246, 0.6891], ["H", "1a", 0.4463, 0.7677, 0.7489], ["H", "1a", 0.473, 0.437, 0.1668], ["H", "1a", 0.4913, 0.6907, 0.5667], ["H", "1a", 0.6022, 0.5497, 0.7277], ["H", "1a", 0.6458, 0.5203, 0.2175], ["H", "1a", 0.6422, 0.7546, 0.943], ["H", "1a", 0.6933, 0.9795, 0.8573], ["H", "1a", 0.8743, 0.4523, 0.3803], ["H", "1a", 0.8928, 0.1702, 0.5862], ["H", "1a", 0.9658, 0.6139, 0.7972], ["H", "1a", 0.8955, 0.0969, 0.3766], ["H", "1a", 0.9354, 0.3618, 0.6512], ["H", "1a", 0.9792, 0.7082, 0.0563], ["V", "1a", 0.7987, 0.2263, 0.0712], ["C", "1a", 0.0025, 0.2691, 0.5672], ["C", "1a", 0.0291, 0.3774, 0.4002], ["C", "1a", 0.1272, 0.2592, 0.2736], ["C", "1a", 0.1276, 0.9415, 0.2447], ["C", "1a", 0.1516, 0.3852, 0.1144], ["C", "1a", 0.1952, 0.9457, 0.0698], ["C", "1a", 0.3811, 0.3124, 0.6373], ["C", "1a", 0.5603, 0.6902, 0.6681], ["C", "1a", 0.7046, 0.8637, 0.1757], ["C", "1a", 0.7678, 0.8392, 0.8968], ["C", "1a", 0.8777, 0.8397, 0.0326], ["C", "1a", 0.9147, 0.7606, 0.7604], ["O", "1a", 0.0266, 0.3805, 0.0233], ["O", "1a", 0.2835, 0.493, 0.0799], ["O", "1a", 0.61, 0.4009, 0.2085], ["O", "1a", 0.6263, 0.7297, 0.2572], ["O", "1a", 0.6402, 0.0297, 0.1996], ["O", "1a", 0.7076, 0.2876, 0.9116], ["S", "1a", 0.2432, 0.1333, 0.6218], ["S", "1a", 0.7935, 0.7978, 0.5893]], "relaxed_in": "r²SCAN+rVV10", "before_relaxation": {"source": "a measured one from the Crystallography Open Database", "space_group": "P1", "cell": {"a": 6.775, "b": 7.604, "c": 9.049, "alpha": 78.95, "beta": 80.8, "gamma": 77.81}, "sites": [["N", "1a", 0, 0, 0], ["N", "1a", 0.0019, 0.1203, 0.2736], ["H", "1a", 0.0291, 0.815, 0.7477], ["H", "1a", 0.0331, 0.849, 0.2777], ["H", "1a", 0.0441, 0.011, 0.9037], ["H", "1a", 0.1151, 0.457, 0.3917], ["H", "1a", 0.2401, 0.907, 0.2987], ["H", "1a", 0.2611, 0.828, 0.0497], ["H", "1a", 0.2661, 0.03, 0.0377], ["H", "1a", 0.2711, 0.19, 0.3107], ["H", "1a", 0.2755, 0.3868, 0.7224], ["H", "1a", 0.3783, 0.3945, 0.5559], ["H", "1a", 0.487, 0.2668, 0.6858], ["H", "1a", 0.5021, 0.759, 0.6957], ["H", "1a", 0.5131, 0.426, 0.1897], ["H", "1a", 0.5701, 0.692, 0.5647], ["H", "1a", 0.6251, 0.574, 0.6977], ["H", "1a", 0.6351, 0.503, 0.1927], ["H", "1a", 0.6751, 0.795, 0.9027], ["H", "1a", 0.7251, 0.971, 0.8447], ["H", "1a", 0.8821, 0.45, 0.3957], ["H", "1a", 0.9251, 0.188, 0.5737], ["H", "1a", 0.9311, 0.611, 0.8057], ["H", "1a", 0.9321, 0.1, 0.3427], ["H", "1a", 0.9481, 0.349, 0.6427], ["H", "1a", 0.9641, 0.74, 0.0477], ["V", "1a", 0.8039, 0.235, 0.072], ["C", "1a", 0.0046, 0.2693, 0.5668], ["C", "1a", 0.0278, 0.3713, 0.4061], ["C", "1a", 0.1237, 0.2557, 0.2837], ["C", "1a", 0.1274, 0.9417, 0.245], ["C", "1a", 0.144, 0.3823, 0.1307], ["C", "1a", 0.1876, 0.944, 0.0774], ["C", "1a", 0.3632, 0.3109, 0.6518], ["C", "1a", 0.5979, 0.6974, 0.6346], ["C", "1a", 0.7087, 0.8811, 0.1561], ["C", "1a", 0.7761, 0.8553, 0.8836], ["C", "1a", 0.8778, 0.8521, 0.0238], ["C", "1a", 0.9173, 0.7605, 0.7645], ["O", "1a", 0.0214, 0.3839, 0.0376], ["O", "1a", 0.2707, 0.4826, 0.1061], ["O", "1a", 0.6231, 0.4093, 0.205], ["O", "1a", 0.6352, 0.7517, 0.2284], ["O", "1a", 0.6463, 0.0468, 0.1807], ["O", "1a", 0.7159, 0.3056, 0.9124], ["S", "1a", 0.2358, 0.1353, 0.6322], ["S", "1a", 0.8186, 0.7987, 0.5851]]}}, "measured": ["The calculation began from the structure of COD 4116496 (Kawabe et al., Journal of the American Chemical Society, 1999, doi:10.1021/ja984225+)."], "notes_on_the_results": {"notes": ["DFT reaches this structure both by itself and after a learned potential has taken the relaxation's first steps. No distortion of lower symmetry was looked for, except any that an order of spins or orbitals brings, so the crystal may be unstable against one.", "The lowest orders that were compared lie within 1 meV per magnetic atom of each other, so in this method the crystal would order only below about 10 K, if at all, unless other pairs of spins couple more strongly.", "Its volume ends 7% smaller than in the measured structure from which it began. The calculation leaves out thermal and zero-point expansion.", "The strongest bonds, judged by their lengths, form separate VC₁₂O₆N₂H₂₄S₂ groups, and the shortest contact between those is H–O at 1.55 Å. Between atoms other than H it is O–O at 2.56 Å.", "The formation energy is relative to N₂ molecules, H₂ molecules, bcc V, graphite, O₂ molecules and orthorhombic S₈.", "The magnetic order is undecided, since the lowest states are too close to rank with confidence.", "The band gap is direct, at the zone-boundary point k = (0.5, 0.5, 0). Both edges of the gap belong to the majority spin. The conduction bands are as low at Γ, to within 0.01 eV. Here k is in the reciprocal axes of the conventional cell."]}, "run_times": {"relaxation_and_ground_state": ["The learned potential PET-OMat, first guess at the structure, which DFT may not use (47 atoms): 47 s on 4 vCPUs (AMD EPYC).", "r²SCAN+rVV10 single point, 18 runs: from 8 s (47 atoms, 18 k-points, light settings) to 73 s (47 atoms, 100 k-points, spin-polarised) on 16 vCPUs (AMD EPYC), summing to 5.0 min.", "r²SCAN+rVV10 relaxation, 6 runs (spin-polarised): from 15 s (47 atoms, 18 k-points, 2 steps) to 80 s (47 atoms, 24 k-points, 16 steps) on 16 vCPUs (AMD EPYC), summing to 5.3 min.", "r²SCAN+rVV10 single point with band energies, 2 runs (47 atoms, 100 k-points, spin-polarised): 75 s (bands at 74 k-points) and 95 s (bands at 107 k-points) on 16 vCPUs (AMD EPYC).", "Together these used 3.5 vCPU-hours."]}}